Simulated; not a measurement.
{"formula": "Cs3AcU2S9", "space_group": "P-3m1", "property": "refractive index and optical absorption", "method": {"name": "r²SCAN+rVV10 by independent particles, moved to HSE06's gap, without excitons, local fields, phonons or spin–orbit coupling", "program": "dft", "known_error": "In our tests on 54 crystals with direct gaps over 1.2 eV, it missed the refractive index measured below the gap by 3% on average, while Abbe numbers were about a quarter too high, and absorption near the edge was often only half the measured."}, "notes": ["With an empty 5f shell, the real absorption can begin far under HSE06's gap. UO₃'s begins about 1 eV under it (Wei et al., Chem. Sci. 16, 6744, 2025), and uranyl salts absorb from 2.5 eV (Skrodzki et al., Sci. Rep. 8, 11629, 2018), though our HSE06 gives UO₂F₂ a gap of 5.0 eV. If p, d or f levels of uranium form a band edge, spin–orbit coupling mixes them, which can brighten a weak or forbidden transition, though not one that parity forbids, and can shrink the spread between polarisations. r²SCAN+rVV10 misplaces the f levels of uranium, so the transitions from or to them are unreliable.", "The onsets share the error of HSE06's gap. In our three tests on gaps that end in an empty f level, HSE06 without spin–orbit coupling lay 0 to 1.1 eV above the measured optical gap.", "The remaining notes are on the crystal's structure and ground state.", "The ground state's two gaps alone don't show whether spin–orbit coupling has inverted the bands.", "With spin–orbit coupling a gap in r²SCAN+rVV10 is usually too narrow, unless the bands are inverted, so it needn't be nearer the real one than the gap without."], "caution": "Some of these results are doubtful; see the notes after them.", "values": {"refractive_index_at_long_wavelengths": 2.74, "electronic_permittivity": 7.53, "refractive_index_at_589_nm": 2.32, "refractive_index_at_589_nm_by_polarisation": {"across c": 1.9, "along c": 3.0}, "birefringence_at_long_wavelengths": 0.098, "birefringence_at_589_nm": 1.1, "abbe_number": null, "onset_of_direct_absorption_at_1_per_μm_eV": 1.53, "onset_above_band_gap_eV": 0.17, "onset_of_direct_absorption_at_10_per_μm_eV": 1.62, "direct_absorption_at_589_nm_per_μm": 30, "efficiency_of_an_ideal_solar_cell_0.5_μm_thick_by_direct_absorption_percent": 27.4}, "structure": {"cell": {"a": 7.533, "c": 9.304}, "sites": [["Cs", "1a", 0, 0, 0], ["Cs", "2d", "1/3", "2/3", 0.3351], ["Ac", "1b", 0, 0, 0.5], ["U", "2d", "1/3", "2/3", 0.8434], ["S", "3e", 0.5, 0, 0], ["S", "6i", 0.178, 0.822, 0.6884]], "relaxed_in": "r²SCAN+rVV10", "starting_structure": "a calculated one from the Alexandria database"}, "ground_state": {"method": "r²SCAN+rVV10", "program": "dft", "energy_above_hull_meV_per_atom": 57, "magnetic_order": "none"}, "notes_on_the_results": {"notes": ["Every transition is moved up by 0.72 eV, which makes the least direct gap 1.48 eV, as in HSE06. The band gap in HSE06 is 1.36 eV, and without phonons nothing is absorbed between the two.", "The transition across r²SCAN+rVV10's least direct gap, at A, is forbidden or nearly so: its Kane energy 2|p|²/m is under 0.01 eV. The first transition at that point whose mean Kane energy is 1 eV or more lies 2.86 eV higher.", "Some polarisation reaches 1 per μm at 1.53 eV, and at 1.69 eV all of them do, a spread of 0.17 eV. By axis, it is first reached at 1.53 eV across c and 1.69 eV along c.", "Up to 8 eV, the mean ε₂, smoothed by 0.1 eV, has peaks of 10 at 1.8 eV, 6.6 at 4.3 eV, 5.6 at 5.5 eV and 4.4 at 6.5 eV.", "Light of 589 nm lies above the direct gap, so the index there is the real part of a complex one, which we haven't tested and which can change fast with the wavelength. The mean index doesn't rise from 656 nm to 486, where it is 2.85 and 1.98, so it has no Abbe number.", "Sunlight (AM1.5G) offers 34.2 mA/cm² above the band gap of 1.36 eV, of which a film 500 nm thick on a mirror, with no reflection at its front, absorbs 28.0 by direct transitions. With only the radiative loss of a perfect absorber with that gap, a film's efficiency would be 27.4%.", "Spin–orbit coupling, which is left out, narrows the least direct gap by 0.35 eV, and may move the onsets by as much. A solar cell's efficiency could be far from this one.", "The remaining notes are on the crystal's structure and ground state.", "At its size, the gap in r²SCAN+rVV10 is typically 20 to 40% too narrow, by our tests, and can be under half the real one."]}, "run_times": {"this_property": ["HSE06 single point with band energies (15 atoms, 36 k-points, bands at 3 k-points): 3.0 min on 32 vCPUs (Intel Xeon).", "r²SCAN+rVV10 single point with independent-particle optics, 2 runs (15 atoms, 100 k-points): 2.2 min (1 k-point for the optics, 61 empty bands) and 42 min (116 empty bands, k·p interpolation between the k-points) on 4 vCPUs (Intel Xeon).", "Together these used 4.6 vCPU-hours."]}}